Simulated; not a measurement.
{"fragment": "O", "formula": "O", "face": "TaSi₂(10-12)", "about": "Part of a network of reactions for the thermal atomic layer deposition of TaSi2 on itself. The slab was cut from the crystal at rev-vdW-DF2's lattice (a = 4.800, c = 6.586 Å), and is 7.6 Å thick, with its lowest 52% of atoms held and Si outermost. In rev-vdW-DF2 it had the lowest surface energy of 24 endings of 6 low-index faces that aren't polar, each in its smallest cell, at chemical potentials midway between those of the film's equilibria with its two neighbouring solids. In rev-vdW-DF2's tests of this slab with Cl, CO and an adatom, a finer k-mesh than the energies' moved an energy of adsorption by up to 0.009 eV (0.6%), a wider cell (where the site was the same) by 0.01 eV (0.7%), and more held layers by 0.06 eV (3.8%), where the percentages are of those energies' mean size.", "method": "Plane-wave PAW DFT. rev-vdW-DF2 made the structures and vibrations, from starts that learned potentials proposed, and r²SCAN+rVV10, optB88-vdW and RPBE are single points on those structures. optB88-vdW is close kin to rev-vdW-DF2, so their agreement shows little, and RPBE has no dispersion, so it binds large fragments too weakly. A star marks what is adsorbed. Each fragment is alone in its cell on a clean face, where a film that grows is crowded and rough. Energies are electronic, with no zero-point energy unless they say so. The slab is Ta27Si60, with its lowest 45 atoms held, in a cell of 1.53 nm² by 20 Å, with a dipole correction. Its k-mesh is 2×2 shifted for structures and 3×3 shifted for energies, which are extrapolated from a Gaussian smearing of 0.2 eV. Each energy had a search for lower electronic states. rev-vdW-DF2's also tested for a magnet, and the other methods have spin only where it found one. Free molecules and solids were relaxed in rev-vdW-DF2 too, in cells and meshes of their own, and each method has one cutoff for them and the slab. Atoms count as bonded within 1.22 times the sum of their covalent radii plus 0.1 Å, and hollows of different stacking aren't told apart. Wavenumbers are with the slab held still, so by the reduced mass the stretch of a bond to one of its atoms is too low, by up to about half where that atom is much the lighter.", "search": "The learned potential PET-MAD relaxed 32 starts, which were made by docking it at random sites. Another learned potential relaxed 48 more starts. DFT relaxed 2 of the proposed structures.", "known_errors": ["Against 9 binding energies of H, O and small molecules on Ru, Rh and Ir, derived from measurements, the mean absolute error was 0.33 eV (29% of the mean size) in rev-vdW-DF2, 0.49 (43%) in r²SCAN+rVV10, 0.33 (29%) in optB88-vdW and 0.29 (25%) in RPBE. In rev-vdW-DF2, all of them were too strong. RPBE's error is mostly that of NH₃ and two alkanes, which it binds too weakly or not at all. In rev-vdW-DF2, 7 differences between them of over 0.2 eV (0.61 on average) were 25% off, and 100% had the right sign. So rev-vdW-DF2 missed our pass mark (0.2 eV and 25%, with differences under 50% off and 85% right in sign). Trends between faces are barely tested. No measured case had a halogen, a precursor or a large ligand, or was on Mo or a compound.", "A random 75 early fragments were searched again, about three times as hard and from another seed. In rev-vdW-DF2 that found a state over 0.1 eV lower (3% of a mean formation energy) in 6 of them, by at most 0.8 eV. The larger ones among them had had about 50 to 65 starts on PET-MAD, where later ones have 112."], "formation_energy_eV": {"reaction": "H2O(g) → O* + H2(g)", "rev-vdW-DF2": -1.49, "r²SCAN+rVV10": -1.51, "optB88-vdW": -1.65, "RPBE": -1.01, "range": "0.64 eV, 45% of their mean size (0.16 eV without RPBE)", "signs": "agree"}, "in_rev-vdW-DF2": {"bonded": "O to 1 Si and 2 Ta", "bonds_to_the_slab_Å": {"O1–Si(s)": [1.74], "O1–Ta(s)": [2.1, 2.2]}, "bader_charge_e": -1.42, "work_function_eV": {"clean": 4.94, "with_it": 4.91}, "d_band_centre_of_the_bonded_atoms_when_clean_eV": 0.58, "largest_move_of_a_slab_atom_Å": 0.77, "wavenumbers_cm-1": "311 366 519", "poses_and_their_eV_above_it_on_the_structures_mesh": [["O to 1 Si and 2 Ta", 0.0], ["O to 1 Si and 2 Ta", 0.24]], "structure_Å": "O1 0.00 0.00 -0.12; Ta(s) -1.14 1.19 -1.59; Ta(s) 1.82 0.04 -1.18; Si(s) -1.25 -1.20 -0.14"}, "notes_on_the_results": {"doubts": ["It moves an atom of the slab by 0.77 Å, so it doesn't simply lie on the face as that was cut."]}, "run_times": ["a search for a fragment's poses with the learned potential PET-MAD (88 atoms): 67 s on 16 vCPUs (AMD EPYC).", "relaxations with a learned potential, and not DFT (88 atoms): 4 s on one shared H100.", "rev-vdW-DF2 relaxation of a slab, 3 runs (87 to 88 atoms): 36 to 186 s each on 16 vCPUs (AMD EPYC, Intel Xeon).", "rev-vdW-DF2 single point on a slab, with a search for lower electronic states, 3 runs (87 to 88 atoms): 28 to 739 s each on 16 vCPUs (AMD EPYC, Intel Xeon).", "r²SCAN+rVV10 single point on a slab, with a search for lower electronic states, 2 runs (87 to 88 atoms): 143 to 180 s each on 16 vCPUs (AMD EPYC).", "optB88-vdW single point on a slab, with a search for lower electronic states, 2 runs (87 to 88 atoms): 43 to 92 s each on 16 vCPUs (AMD EPYC).", "RPBE single point on a slab, with a search for lower electronic states, 2 runs (87 to 88 atoms): 30 to 38 s each on 16 vCPUs (AMD EPYC).", "rev-vdW-DF2 force constants of an adsorbate by finite differences in the DFT code (88 atoms): 89 s on 16 vCPUs (AMD EPYC)."]}